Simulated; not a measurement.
{"formula": "Ba3Fe2O5Te", "space_group": "P4/mmm", "property": "magnetic ground state among collinear orders", "method": {"name": "r²SCAN", "program": "dft", "known_error": "On insulators without a U in our tests, it told rightly whether a magnet has a net moment or is an antiferromagnet in 124 of 135, missed measured ordered moments by 0.4 μB on average, and gave an order to 9 of 22 that really have none. Its competing phases and elements may have used one too. Put on one zero, their energies agreed within 0.13 meV per atom in nine of ten, but about one magnetic run in fifty ended in another state."}, "notes": ["The moments are spins alone, and a site's is that within a sphere whose radius is about 0.4 of its atom's shortest bond.", "The values with spin–orbit coupling rest on a further run, with no atom moved and the spins started along c. All the others leave it out.", "The ground state's two gaps alone don't show whether spin–orbit coupling has inverted the bands.", "With spin–orbit coupling a gap in r²SCAN is usually too narrow, unless the bands are inverted, so it needn't be nearer the real one than the gap without."], "caution": "Some of these results are doubtful; see the notes after them.", "structure": {"cell": {"a": 4.048, "c": 12.009}, "sites": [["Ba", "1a", 0, 0, 0], ["Ba", "2g", 0, 0, 0.3276], ["Fe", "2h", 0.5, 0.5, 0.156], ["O", "1c", 0.5, 0.5, 0], ["O", "4i", 0, 0.5, 0.1792], ["Te", "1d", 0.5, 0.5, 0.5]], "relaxed_in": "r²SCAN", "starting_structure": "a calculated one from the Materials Project"}, "values": {"magnetic_order": "antiferromagnetic", "kind_of_order_is_decided_in_this_method": true, "net_moment_μB_per_formula_unit": 0.0, "site_moments_μB": {"Fe": [3.58, -3.58]}, "with_spin_orbit": {"sizes_of_spin_moments_μB": {"Fe": 3.58}}, "without_it_on_the_same_k_points": {"sizes_of_spin_moments_μB": {"Fe": 3.59}}, "list_of_orders": [{"order": "the ground state's order (spins opposed in all of the Fe–Fe pairs at 3.81 Å, all at 4.06 Å and all at 8.28 Å)", "energy_meV_per_magnetic_atom": -323}, {"order": "spins opposed in all of the Fe–Fe pairs at 3.81 Å, all at 4.06 Å and none at 8.28 Å", "energy_meV_per_magnetic_atom": -323}, {"order": "spins opposed in all of the Fe–Fe pairs at 3.81 Å, half at 4.06 Å and all at 8.28 Å", "energy_meV_per_magnetic_atom": -238}, {"order": "spins opposed in all of the Fe–Fe pairs at 3.81 Å, half at 4.06 Å and none at 8.28 Å", "energy_meV_per_magnetic_atom": -237}, {"order": "parallel spins", "energy_meV_per_magnetic_atom": 0}]}, "ground_state": {"method": "r²SCAN", "program": "dft", "energy_above_hull_meV_per_atom": 29}, "notes_on_the_results": {"notes": ["By their coarse meshes of k-points, the list's energies can be several meV off.", "Spins are opposed in all of the Fe–Fe pairs at 3.75 Å and in all at 4.05 Å. The spins form (112) layers 1.0 to 1.6 Å apart, two up and two down. The pairs that O bridges at over 140° are Fe–O–Fe at 3.75 Å (180°) and 4.05 Å (164°), all opposed.", "This is the lowest state found from 17 collinear starts. The list's distances and energies, per Fe, are from rougher runs with fewer k-points, on the structure relaxed from parallel spins. With the two compared states relaxed and with the full k-points, this state lies 340 meV per Fe below parallel spins. The list leaves out further states, from −218 up. In the list, the state at 0 is a metal.", "Without a U, the gap in r²SCAN of a compound with moments on an open d shell can be several times too narrow."]}}